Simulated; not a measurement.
{"formula": "MgNi2O4", "space_group": "I4_1/a", "property": "vacancy", "of": {"defect": "Mg vacancy", "charge": 0}, "method": {"name": "r²SCAN+U (U = 2.4 eV on Ni) supercell, relaxed in a fixed cell", "program": "dft", "known_error": ""}, "notes": ["It is in a ferromagnetic supercell of 84 atoms that repeats every 10.0 Å.", "In the compound the chemical potential of Mg is at most its element's, and wherever it is lower, the vacancy costs less by as much.", "Only the neutral defect was calculated, though in a crystal with a gap a charged one may cost less.", "The remaining notes are on the crystal's structure and ground state.", "In our tests on oxides, the gap in r²SCAN with a U missed measured ones by 0.5 eV on average, and was about as often too wide as too narrow.", "r²SCAN+U can choose the wrong magnetic order, or give one to a crystal that really has none."], "values": {"formation_energy_with_its_atom_put_in_its_element_eV": 7.38, "element_as": "hcp Mg (space group P6_3/mmc)", "change_of_net_moment_muB": -2.0}, "structure": {"origin_choice": 2, "cell": {"a": 5.871, "c": 8.061}, "sites": [["Mg", "4a", 0, 0.25, 0.125], ["Ni", "8d", 0, 0, 0.5], ["O", "16f", 0.0265, 0.0212, 0.7339]], "relaxed_in": "r²SCAN+U (U = 2.4 eV on Ni)", "starting_structure": "a calculated one from the Materials Project"}, "ground_state": {"method": "r²SCAN+U", "program": "dft", "energy_above_hull_meV_per_atom": 33, "magnetic_order": "ferromagnetic"}, "notes_on_the_results": {"notes": ["Relaxing moves the nearest atoms: 4 O by 0.01 to 0.13 Å outwards. The distances that shorten by 0.4 Å or more, to under 3.6 Å, are 1 Mg–O from 3.32 to 2.05 Å, 1 Mg–O from 3.43 to 2.09 Å, 1 Mg–O from 3.59 to 2.22 Å, 6 Mg–Ni from 3.41 to 2.92 Å, 1 Mg–O from 4.23 to 3.41 Å and 1 Mg–O from 4.43 to 3.55 Å. One further Mg atom moves by 1.7 Å.", "The crystal's gap in r²SCAN+U is 0.37 eV, and the vacancy leaves no level deep in it, and no free electrons or holes.", "If Mg's charge in the crystal is +2, as was assumed, its vacancy leaves two holes. A U can hold them on single atoms, so relaxations were started with them on chosen atoms, and with none chosen. In the lowest, they go partly to 2 Ni at 3.4 Å from the empty site. The moment within those atoms' spheres is 0.1 to 0.2 μB, against 1.0 in the crystal. Of the three starts, two ended in that state. The start with none chosen ended with them partly on 1 Ni at 3.4 Å, 0.06 eV higher. No start put a lone hole on a single anion. Other placements may be lower.", "A learned potential (PET-OMat) gave DFT its first guess. It also pushed the atoms around this vacancy to look for other minima, and the lowest that it reached in that way led DFT to the form that counts. Such a search can miss a still lower one. Two further starting structures for DFT had a new bond between two of the vacancy's anions. Those gave no clearly lower form. Also relaxed: the same site from its first guess, 0.14 eV higher (its largest move is O's 0.23 Å); the same site from a starting structure with bonded anions, 1.20 eV higher (its largest move is O's 1.92 Å and its shortest new contact is O–O at 1.28 Å).", "The remaining notes are on the crystal's structure and ground state.", "Another structure of this formula, one from our own calculations in space group Imma, lies 30 meV per atom below the crystal."]}, "run_times": {"this_property": ["The learned potential PET-OMat, relaxations of a supercell with a vacancy (83 atoms, 1 defect position): 1.9 min on 16 vCPUs (AMD EPYC).", "r²SCAN+U relaxation in a fixed cell, 13 runs (18 k-points, spin-polarised): from 3.5 min (84 atoms, 6 steps) to 15 min (83 atoms, 20 steps) on 16 vCPUs, summing to 98 min.", "r²SCAN+U single point (14 atoms, 108 k-points, spin-polarised): 31 s on 4 vCPUs (AMD EPYC).", "r²SCAN+U single point, 3 runs (spin-polarised): from 26 s (14 atoms, 384 k-points) to 5.6 min (83 atoms, 4×4×4 k-mesh) on 16 vCPUs (AMD EPYC), summing to 11 min.", "Together these used 30 vCPU-hours.", "Its runs, timed or not, include those on the perfect crystal, but not any shared ones behind its element's energy."]}}